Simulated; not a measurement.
{"formula": "CuZn2IrO6", "space_group": "P2_1/c", "property": "effective masses", "method": {"name": "r²SCAN without spin–orbit coupling or phonons, as the bare bands' conductivity masses, averaged over each edge's carriers at 300 K", "program": "The DFT code and BoltzTraP2 26.3.1"}, "notes": ["A carrier's mass is the harmonic mean over directions.", "The distance to the next band is the least at one k-point, among the states within 0.1 eV of the edge.", "Spin–orbit coupling on its heavy atoms can change the masses markedly.", "The moments are held in their order, which a real crystal may have lost at 300 K. Another order, even of nearly the same energy, can halve or double a heavy mass.", "The remaining notes are on the crystal's structure and ground state.", "r²SCAN binds monovalent Cu in oxides too weakly against divalent Cu and the metal, by about 0.1 eV for each Cu atom in our test against measurement. So it makes Cu₂O unstable against CuO and Cu, though the real one is stable.", "The ground state's band edges weren't searched for again with spin–orbit coupling, so its gap with that may be too wide. The ground state's two gaps alone don't show whether spin–orbit coupling has inverted the bands.", "The magnetic orders were compared without spin–orbit coupling, which is strong on Ir, and can change which is lowest.", "r²SCAN can choose the wrong magnetic order, or give one to a crystal that really has none."], "caution": "Some of these results are doubtful; see the notes after them.", "structure": {"cell": {"a": 4.85, "b": 4.964, "c": 10.036, "beta": 120.01}, "sites": [["Cu", "2a", 0, 0, 0], ["Zn", "4e", 0.2643, 0.0432, 0.7375], ["Ir", "2d", 0.5, 0, 0.5], ["O", "4e", 0.1508, 0.1126, 0.3074], ["O", "4e", 0.2403, 0.6968, 0.0614], ["O", "4e", 0.3946, 0.2005, 0.1056]], "relaxed_in": "r²SCAN", "starting_structure": "a calculated one from the Alexandria database"}, "values": {"electron_mass_mₑ": 3.8, "electron_masses_by_direction_mₑ": {"at 14° from the normal to the bc plane": 2.1, "at 14° from c": 5.9, "along b": 6.8}, "electron_density_of_states_mass_mₑ": 5.5, "effective_density_of_conduction_states_at_300_K_per_cm3": 3.2e+20, "distance_to_the_next_conduction_band_of_its_spin_eV": 0.0, "hole_mass_mₑ": 2.8, "hole_masses_by_direction_mₑ": {"at 18° from the normal to the ab plane": 1.9, "along b": 2.9, "at 18° from a": 5.2}, "hole_density_of_states_mass_mₑ": 3.1, "effective_density_of_valence_states_at_300_K_per_cm3": 1.4e+20, "distance_to_the_next_valence_band_of_its_spin_eV": 0.12}, "ground_state": {"method": "r²SCAN", "program": "dft", "energy_above_hull_meV_per_atom": 66, "magnetic_order": "antiferromagnetic"}, "notes_on_the_results": {"notes": ["HSE06 puts a band edge in another valley, so the masses may differ from these.", "The gap of these bands, 0.19 eV, is well under HSE06's, 1.23, but HSE06 can overstate the gaps of such compounds, so either may be the nearer.", "The real crystal may be a metal, without these band edges.", "The magnetic cell is twice as large as the crystal's primitive cell. That folds the bands, so the next band can be the same one, brought from another wavevector.", "The remaining notes are on the crystal's structure and ground state.", "Without a U, the gap in r²SCAN of a compound with moments on an open d shell can be several times too narrow."], "on_the_method": {"known_error": "We have no test on magnets or on bands as narrow as its electrons', whose masses depend strongly on the functional, and whose real carriers often hop as small polarons."}}, "run_times": {"this_property": ["r²SCAN single point with band energies, 8 runs (40 atoms, 224 k-points, spin-polarised): from 95 s (bands at 1 k-point) to 5.2 min (bands at 264 k-points) on 16 vCPUs (AMD EPYC), summing to 30 min.", "BoltzTraP2, band interpolation and Boltzmann transport (40 atoms, 20 bands, 539 irreducible k-points): 7 s on 4 vCPUs (AMD EPYC).", "Together these used 7.9 vCPU-hours."]}}